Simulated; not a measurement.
{"formula": "LiMnBr3", "space_group": "P2_1/m", "property": "magnetic ground state among collinear orders", "method": {"name": "r²SCAN+U+rVV10 (U = 1.7 eV on Mn)", "program": "dft", "known_error": "On oxides and halides with a U in our tests, it told rightly whether a magnet has a net moment or is an antiferromagnet in 158 of 184, missed measured ordered moments by 0.3 μB on average, and gave an order to 10 of 11 that really have none. Its competing phases and elements may have used any of our builds. Put on one zero, their energies agreed within 0.13 meV per atom in nine of ten, but about one magnetic run in fifty ended in another state."}, "notes": ["The moments are spins alone, and a site's is that within a sphere whose radius is about 0.4 of its atom's shortest bond.", "In our tests on five chlorides and bromides, the gap in r²SCAN with a U was up to 1.5 eV too narrow."], "caution": "Some of these results are doubtful; see the notes after them.", "structure": {"cell": {"a": 6.812, "b": 3.917, "c": 9.41, "beta": 90.28}, "sites": [["Li", "2e", -0.0775, 0.25, 0.2826], ["Mn", "2e", 0.5856, 0.25, 0.6895], ["Br", "2e", 0.2647, 0.25, 0.4996], ["Br", "2e", 0.5814, 0.25, 0.1712], ["Br", "2e", 0.9104, 0.25, 0.8271]], "relaxed_in": "r²SCAN+U+rVV10 (U = 1.7 eV on Mn)", "starting_structure": "a calculated one from the Alexandria database"}, "values": {"magnetic_order": "antiferromagnetic", "kind_of_order_is_decided_in_this_method": true, "net_moment_μB_per_formula_unit": 0.0, "site_moments_μB": {"Mn": [4.49, -4.49]}, "list_of_orders": [{"order": "the ground state's order (spins opposed in all of the Mn–Mn pairs at 3.92 Å, half at 4.22 Å, half at 6.30 Å and none at 6.83 Å)", "energy_meV_per_magnetic_atom": -2.1}, {"order": "spins opposed in all of the Mn–Mn pairs at 3.92 Å, half at 4.22 Å, half at 6.30 Å and all at 6.83 Å", "energy_meV_per_magnetic_atom": -1.5}, {"order": "spins opposed in none of the Mn–Mn pairs at 3.92 Å, none at 4.22 Å, none at 6.30 Å and all at 6.83 Å", "energy_meV_per_magnetic_atom": -0.9}, {"order": "spins opposed in none of the Mn–Mn pairs at 3.92 Å, none at 4.22 Å, all at 6.30 Å and all at 6.83 Å", "energy_meV_per_magnetic_atom": -0.8}, {"order": "parallel spins", "energy_meV_per_magnetic_atom": 0}]}, "ground_state": {"method": "r²SCAN+U+rVV10", "program": "dft", "energy_above_hull_meV_per_atom": 38}, "notes_on_the_results": {"notes": ["By their coarse meshes of k-points, the list's energies can be several meV off.", "The crystal's relaxation moved far from the starting structure.", "Spins are opposed in all of the Mn–Mn pairs at 3.92 Å and in half at 4.23 Å. The spins form (010) layers 2.0 Å apart, two up and two down.", "This is the lowest state found from 15 collinear starts. The list's distances and energies, per Mn, are from rougher runs with fewer k-points, on the structure relaxed from parallel spins. With the two compared states relaxed and with the full k-points, this state lies 2.5 meV per Mn below parallel spins. The list leaves out further states, from −0.3 up."]}}